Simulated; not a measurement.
{"formula": "C10H6CdN12", "space_group": "I4_1/amd", "property": "Bader charges", "method": {"name": "r²SCAN+rVV10, with Bader's analysis of the density", "program": "our DFT code", "known_error": "In our tests on over 100 crystals, our DFT code's and VASP's mean charges of an element differed by 0.01 e in the median, and by about 0.3 e at most, in perchlorates, where our DFT code's match a calculation with all the electrons."}, "notes": ["Sites are numbered by element in the order of the structure's list, and are given only where an element's atoms differ by 0.05 e or more.", "A Bader charge is not an oxidation state: in a salt it's usually smaller, and in an alloy it also counts how the atoms share the space.", "Our own script averages the atoms' charges, and gives any maximum of the density on a bond between two like atoms of a non-metal or metalloid to those atoms.", "The remaining notes are on the crystal's structure and ground state.", "The gap in r²SCAN+rVV10 is typically 20 to 30% too narrow, by our tests."], "structure": {"origin_choice": 2, "cell": {"a": 6.448, "c": 32.548}, "sites": [["Cd", "4a", 0, 0.75, 0.125], ["C", "8e", 0, 0.25, 0.1218], ["C", "8e", 0, 0.25, 0.1665], ["C", "8e", 0, 0.25, 0.2479], ["C", "16h", 0, 0.0661, 0.2258], ["N", "16h", 0, 0.0647, 0.1848], ["N", "16h", 0, 0.0806, 0.0985], ["N", "16h", 0, 0.1484, 0.0596], ["H", "8e", 0, 0.25, 0.2812], ["H", "16h", 0, 0.0828, 0.7588]], "relaxed_in": "r²SCAN+rVV10", "starting_structure": "a measured one from the Crystallography Open Database"}, "values": {"mean_charges_e": {"Cd": 1.34, "C": 0.67, "N": -0.73, "H": 0.1}, "charges_of_unlike_sites_e": {"C1": 1.06, "C2": 1.18, "C3": -0.02, "C4": 0.58, "N1": -1.28, "N2": -0.78, "N3": -0.12}, "mean_basin_volumes_Å3": {"Cd": 15.2, "C": 8.8, "N": 14.0, "H": 6.4}}, "ground_state": {"method": "r²SCAN+rVV10", "program": "our DFT code", "energy_above_hull_meV_per_atom": 261, "magnetic_order": "none"}, "notes_on_the_results": {"notes": ["The basins leave out 8% of the cell, where the density is under 0.001 electrons per bohr³."]}, "run_times": {"this_property": ["Our DFT code, r²SCAN+rVV10 single point with Bader charges (58 atoms, 64 k-points): 41 s on 16 vCPUs (Intel Xeon)."]}}